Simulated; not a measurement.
{"formula": "Cr3CoIr4", "space_group": "I4/mmm", "property": "electric field gradients and quadrupole couplings", "method": {"name": "r²SCAN", "program": "dft", "known_error": "These runs use the DFT code's usual PAW data, as the ground state did."}, "notes": ["The gradients are for atoms at rest. Vzz is the tensor's principal value of largest size. A coupling is the size of eQVzz/h, for the isotope's tabulated quadrupole moment Q (Stone, IAEA, INDC(NDS)-0833, 2021). A site's number counts its element's sites in the structure's order.", "Spin–orbit coupling is left out, which can move the gradients at and beside Ir. In our tests it moved some heavy elements' by next to nothing, and Bi's in Bi₂Se₃ by over half.", "The gradients are those of the magnetic state, whose order, uneven filling of the orbitals or slight distortion can give a site a gradient or an asymmetry that the structure's symmetry forbids. Where it makes a site's atoms differ, the largest is given. An NQR line leaves out the hyperfine field of that order, which would split it.", "The remaining notes are on the crystal's structure and ground state.", "r²SCAN puts the magnetic metals Cr, Fe and Co too low in energy beside many of their compounds, so one that has been made can seem unstable, most of all where that element is among its competing phases.", "r²SCAN can give a metal moments that are too large, or that the real one lacks, and can choose the wrong order.", "r²SCAN's large moments on Cr made several metals' volumes over 5% too large in our tests."], "caution": "Some of these results are doubtful; see the notes after them.", "values": {"sites": {"Cr1": {"Vzz_1e21_V_per_m2": -2.1, "asymmetry": 0.0, "isotope": "53Cr", "quadrupole_coupling_size_MHz": 7.63, "highest_NQR_line_MHz": 3.81}, "Cr2": {"Vzz_1e21_V_per_m2": -1.22, "asymmetry": 0.0, "isotope": "53Cr", "quadrupole_coupling_size_MHz": 4.42, "highest_NQR_line_MHz": 2.21}, "Co": {"Vzz_1e21_V_per_m2": -1.82, "asymmetry": 0.0, "isotope": "59Co", "quadrupole_coupling_size_MHz": 18.5, "highest_NQR_line_MHz": 3.96}, "Ir": {"Vzz_1e21_V_per_m2": 9.29, "asymmetry": 0.01, "Vzz_axis": "along c", "isotope": "191Ir", "quadrupole_coupling_size_MHz": 183, "highest_NQR_line_MHz": 91.6}}}, "structure": {"cell": {"a": 3.804, "c": 14.694}, "sites": [["Cr", "2a", 0, 0, 0], ["Cr", "4e", 0, 0, 0.2504], ["Co", "2b", 0, 0, 0.5], ["Ir", "8g", 0, 0.5, 0.1219]], "relaxed_in": "r²SCAN", "starting_structure": "a calculated one from the Alexandria database"}, "ground_state": {"method": "r²SCAN", "program": "dft", "energy_above_hull_meV_per_atom": 16, "magnetic_order": "antiferromagnetic"}, "notes_on_the_results": {"notes": ["By Löwdin's projections in the DFT code, Ir's d orbitals hold 7.95 electrons, and dxy + dx²−y² − (dxz + dyz)/2 − dz² is −0.08, with z along the axis of Vzz. These counts move charge from anions to cations, so they compare only between sites with like neighbours, and to about 0.03 electron. A positive imbalance makes Vzz more positive, but uneven p orbitals, which aren't counted, often outweigh it.", "The gradient at Ir is less sure than the known error says.", "At Cr1, Cr2 and Co, a coarser mesh of k-points may change the gradient by up to a quarter, or by 0.04 × 10²¹ V/m² where it is small."]}, "run_times": {"this_property": ["r²SCAN single point with electric field gradients (16 atoms, 864 k-points, spin-polarised): 68 s on 16 vCPUs (Intel Xeon).", "r²SCAN single point with electric field gradients on a coarser k-mesh as a check (16 atoms, 400 k-points, spin-polarised): 2.6 min on 4 vCPUs (Intel Xeon).", "r²SCAN single point (16 atoms, 400 k-points, spin-polarised): 51 s on 16 vCPUs (AMD EPYC).", "Together these used 42 vCPU-minutes."]}}